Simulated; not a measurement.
{"formula": "Rb2Ag2SnCl6", "space_group": "C2/m", "property": "spin–orbit splittings at the band edges", "method": {"name": "r²SCAN with spin–orbit coupling", "program": "dft", "known_error": "In our tests on 11 semiconductors with no atom heavier than tellurium, r²SCAN's split-off energies were typically 5% under the measured ones (in Carrier and Wei, arXiv:cond-mat/0403409), while its gaps are usually too narrow, and its spin splittings have had only one test against measurement (Sakano et al., arXiv:1205.3005)."}, "notes": ["The bands, and so the gap, were made self-consistent with spin–orbit coupling, with no atom moved.", "The crystal has an inversion, which with time reversal keeps every level twofold, so no band's spins are split.", "Coordinates of k are in the reciprocal axes of the conventional cell.", "The remaining notes are on the crystal's structure and ground state.", "r²SCAN+rVV10 puts Cu's and Ag's filled d levels too high, so such a compound's gap is typically 1 to 2 eV too narrow, and can close."], "values": {"r²SCAN_gap_without_the_coupling_eV": 2.52, "r²SCAN_gap_with_the_coupling_eV": 2.49, "valence_top_at": "near k = (0, 0.17, 0.5)", "conduction_bottom_at": "zone-boundary point k = (0, 0, 0.5)", "valence_spin_splitting_meV": 0, "valence_spin_splitting_coefficient_α_eV_Å": 0, "conduction_spin_splitting_meV": 0, "conduction_spin_splitting_coefficient_α_eV_Å": 0}, "structure": {"cell": {"a": 13.979, "b": 7.356, "c": 7.239, "beta": 118.27}, "sites": [["Rb", "4i", 0.2417, 0, 0.6889], ["Ag", "4i", 0.4223, 0, 0.2887], ["Sn", "2a", 0, 0, 0], ["Cl", "4i", 0.2242, 0, 0.123], ["Cl", "8j", 0.0606, 0.257, 0.3221]], "relaxed_in": "r²SCAN+rVV10", "starting_structure": "a calculated one from the Alexandria database"}, "ground_state": {"method": "r²SCAN+rVV10", "program": "dft", "energy_above_hull_meV_per_atom": 141, "magnetic_order": "none"}, "notes_on_the_results": {"notes": ["Without the coupling, neither edge is a threefold level that lies clear of the other bands, so no split-off energy is given."]}, "run_times": {"this_property": ["r²SCAN single point, 2 runs (11 atoms): 7 s (30 k-points) and 11 s (120 k-points) on 4 vCPUs.", "r²SCAN single point with band energies (11 atoms, 30 k-points, bands at 76 k-points): 12 s on 16 vCPUs (Intel Xeon).", "r²SCAN single point with band energies, 2 runs (11 atoms, 30 k-points): 6 s (bands at 32 k-points) and 12 s (bands at 15 k-points) on 4 vCPUs.", "r²SCAN+SOC single point with band energies (11 atoms, 30 k-points, with a search for the band edges over many further k-points): 24 s on 16 vCPUs (Intel Xeon).", "Together these used 12 vCPU-minutes."]}}